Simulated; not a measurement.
{"formula": "CoS", "space_group": "P6_3/mmc", "property": "magnetic ground state among collinear orders", "method": {"name": "r²SCAN", "program": "dft", "known_error": "On metals of V to Ni other than oxides and halides in our tests, it told rightly whether a magnet has a net moment or is an antiferromagnet in 82 of 96, made strong magnets' net moments 14% too large on average, and gave moments to 13 of 22 that have no magnetic order. Its competing phases and elements may have used one too. Put on one zero, their energies agreed within 0.13 meV per atom in nine of ten, but about one magnetic run in fifty ended in another state."}, "notes": ["The moments are spins alone, and a site's is that within a sphere whose radius is about 0.4 of its atom's shortest bond.", "A real form can lie above another if it is made at high pressure or temperature. DFT can also misrank two forms, as r²SCAN puts rutile above anatase, and hcp Co above bcc.", "Without a U, r²SCAN can turn an insulating sulfide or selenide with moments into a metal, as r²SCAN did GaV₄S₈ in our tests, though most such metals had no gap in HSE06 either.", "r²SCAN can give a metal moments that are too large, or that the real one lacks, and can choose the wrong order."], "caution": "Some of these results are doubtful; see the notes after them.", "values": {"magnetic_order": "antiferromagnetic", "kind_of_order_is_decided_in_this_method": true, "net_moment_μB_per_formula_unit": 0.0, "site_moments_μB": {"Co": [1.32, -1.32]}, "list_of_orders": [{"order": "the ground state's order (spins opposed in all of the Co–Co pairs at 2.55 Å, 2/3 at 3.48 Å, 1/3 at 4.32 Å and 2/3 at 6.03 Å)", "energy_meV_per_magnetic_atom": -16.5}, {"order": "spins opposed in all of the Co–Co pairs at 2.55 Å, 2/3 at 3.48 Å, 1/3 at 4.32 Å and 1/3 at 6.03 Å", "energy_meV_per_magnetic_atom": -12.1}, {"order": "parallel spins", "energy_meV_per_magnetic_atom": 0}, {"order": "spins opposed in half of the Co–Co pairs at 2.55 Å, 2/3 at 3.48 Å, half at 4.32 Å and 2/3 at 6.03 Å", "energy_meV_per_magnetic_atom": 15.5}]}, "structure": {"cell": {"a": 3.419, "c": 5.168}, "sites": [["Co", "2a", 0, 0, 0], ["S", "2c", "1/3", "2/3", 0.25]], "relaxed_in": "r²SCAN", "starting_structure": "a calculated one from the Materials Project"}, "ground_state": {"method": "r²SCAN", "program": "dft", "energy_above_hull_meV_per_atom": 139}, "notes_on_the_results": {"notes": ["By their coarse meshes of k-points, the list's energies can be several meV off.", "The crystal lies 139 meV per atom above another structure of this formula, one from our own calculations in space group F-43m.", "Spins are opposed in all of the Co–Co pairs at 2.58 Å and in 2/3 at 3.42 Å. The spins form alternating (102) layers, 1.9 Å apart.", "This is the lowest state found from 15 collinear starts. The list's distances and energies, per Co, are from rougher runs with fewer k-points, on the structure relaxed from parallel spins. With the two compared states relaxed and with the full k-points, this state lies 28 meV per Co below parallel spins. The list leaves out further states, from +17.1 up.", "By our own fit to the orders' energies, the couplings compete. So a non-collinear order, which this search leaves out, may be lower.", "In its magnetic order, a distortion strains the crystal by up to 0.2% and shifts atoms by up to 0.02 Å, which is averaged out in the structure that is given. Before that averaging, Co has 6 S (4 at 2.35 and 2 at 2.38 Å)."]}}